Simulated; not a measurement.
{"formula": "NiPdAlF6", "space_group": "C2/c", "property": "band gap", "method": {"name": "HSE06, without phonons or spin–orbit coupling", "program": "dft", "known_error": "In our tests on 44 magnetic insulators of 3d metals, HSE06 missed the measured gap, mostly an edge of absorption, by 0.7 eV on average, and was usually too wide."}, "notes": ["Whether the gap is direct is judged in the zone of the magnetic cell, which is twice as large as the crystal's primitive cell and folds its bands.", "Excitations within a partly filled d shell can absorb light far below this gap.", "The remaining notes are on the crystal's structure and ground state.", "r²SCAN+U can choose the wrong magnetic order, or give one to a crystal that really has none."], "caution": "The crystal's structure or ground state is in some doubt; see the notes after the results.", "structure": {"cell": {"a": 5.111, "b": 8.846, "c": 10.291, "beta": 95.31}, "sites": [["Ni", "4e", 0, 0.3721, 0.25], ["Pd", "4a", 0, 0, 0], ["Al", "4e", 0, 0.7072, 0.25], ["F", "8f", 0.1493, 0.4464, 0.8495], ["F", "8f", 0.18, 0.1496, 0.8514], ["F", "8f", 0.2273, 0.2197, 0.3465]], "relaxed_in": "r²SCAN+U (U = 2.4 eV on Ni)", "starting_structure": "a calculated one from the Alexandria database"}, "values": {"band_gap_eV": 3.39, "gap_type": "direct", "least_direct_gap_eV": 3.39, "sizes_of_the_largest_moments_within_atomic_spheres_μB": {"Ni": 1.75, "Pd": 0.83}}, "ground_state": {"method": "r²SCAN+U", "program": "dft", "energy_above_hull_meV_per_atom": 158, "band_gap_eV": 1.19, "magnetic_order": "antiferromagnetic", "kind_of_order_is_decided_in_this_method": false}, "notes_on_the_results": {"notes": ["The remaining notes are on the crystal's structure and ground state.", "The crystal's relaxation began in space group P-31c with 18 atoms in the primitive cell, and didn't keep that symmetry.", "The magnetic order is undecided, since the lowest states are too close to rank with confidence."]}, "run_times": {"this_property": ["HSE06 single point with band energies (36 atoms, 16 k-points, bands at 4 k-points, spin-polarised): 1.7 min on 16 vCPUs (AMD EPYC)."]}}